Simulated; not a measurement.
{"formula": "Cu2BeSnS4", "space_group": "I-42m", "property": "point defect", "of": {"defect": "Sn on Cu's site"}, "method": {"name": "HSE06 supercell at one k-point, with the atoms held where r²SCAN left them after a search in PBEsol, and corrected for its size", "program": "VASP 6.6.1, with our DFT code for the band gap and the permittivities, our DFT code for the step to the valence-band top, and pydefect 0.10.1 for the correction", "known_error": "This sort of defect wasn't checked systematically, but donors' levels deeper than 0.1 eV were 0.3 eV from measured ones on average, and anion vacancies' 0.5 eV. Any check of this hybrid's levels against measurement, here or in the notes, used r²SCAN's step from the supercell's highest filled level to the valence-band top. None was repeated with the hybrid's own step, which is used here. That step is calculated in our DFT code, and is taken to be the same in VASP."}, "notes": ["Only the nearest neighbours are listed, so longer bonds may be left out.", "The remaining notes are on the crystal's structure and ground state.", "r²SCAN puts Cu's and Ag's filled d levels too high, so such a compound's gap is typically 0.6 to 1.1 eV too narrow, and can close."], "caution": "Some of these results are doubtful; see the notes after them.", "values": {"host_band_gap_eV": 1.16, "stable_charges": [3, 2, 1, 0], "further_charges_may_be_stable": true, "transition_levels": [{"charges": "+3/+2", "above_valence_band_eV": 0.01, "below_conduction_band_eV": 1.14}, {"charges": "+2/+1", "above_valence_band_eV": 0.12, "below_conduction_band_eV": 1.03}, {"charges": "+1/0", "above_valence_band_eV": 1.13, "below_conduction_band_eV": 0.03, "kind": "shallow donor"}]}, "structure": {"cell": {"a": 5.23, "c": 10.712}, "sites": [["Cu", "4d", 0, 0.5, 0.25], ["Be", "2a", 0, 0, 0], ["Sn", "2b", 0, 0, 0.5], ["S", "8i", 0.2243, 0.2243, 0.1255]], "relaxed_in": "r²SCAN", "starting_structure": "a calculated one, made by putting other elements into a structure from the Materials Project or the Crystallography Open Database and relaxing it with the learned potential PET-OMat"}, "ground_state": {"method": "r²SCAN", "program": "our DFT code", "energy_above_hull_meV_per_atom": 26, "magnetic_order": "none"}, "notes_on_the_results": {"notes": ["Charges from +3 to +1 were calculated, in a supercell of 48 atoms whose images lie 9.9 Å apart. There, at one mean-value k-point, away from Γ, VASP relaxed twelve defect structures with PBEsol, and then, with r²SCAN, the best at each charge that the defect held. A relaxation stops, often at its first step in the second functional, once it is predicted to gain under 4 meV more in the first or 8 meV in the second, and that gain is counted. One that runs out of steps may have up to 50 meV left. The size correction (after Kumagai and Oba) uses a static permittivity of 9.6 to 10.8 by axis, from our DFT code's perturbation theory with r²SCAN. That functional gives this crystal a direct gap of only 0.34 eV, so the permittivity is a rough one, from a coarse k-mesh that avoids the points of high symmetry.", "VASP then ran HSE06 on three of the defect's structures and on the perfect cell, with the atoms held. Those are the states that were stable in r²SCAN or might become so, and the hybrid hasn't tested any other charge. The valence-band top is the perfect cell's highest level, moved by HSE06's own step from its k-point to the true top, and the gap of 1.2 eV is HSE06's by our DFT code. These values leave out spin–orbit coupling, which hardly changes the ground state's gap. The step from the perfect cell's highest filled level to the valence-band top is 0.36 eV, by two HSE06 runs in our DFT code on r²SCAN's structures: the perfect supercell at its one k-point, and the crystal's own cell on a k-mesh. Having only one k-point shifts that level, usually downwards through the exact exchange, and counting the step from it cancels that error.", "As the Fermi level rises through the gap, the defect's charge goes from +3 to +2, then +1, then 0. (+3/+2) lies 0.01 eV above the valence-band top and 1.14 eV below the conduction-band bottom. (+2/+1) lies 0.12 eV above the valence-band top and 1.03 eV below the conduction-band bottom. (+1/0) is shallow: no supercell had that charge, and a hydrogen-like model with a calculated band mass of 0.21 free-electron masses binds it by roughly 0.026 eV. No negative state was found to be stable in the gap.", "Counting from the valence-band top, the study from r²SCAN's energies, in the same gap, has (+3/+2) at 0.11 eV; (+2/+1) at 0.29 eV; (+1/0) shallow, about 0.026 eV from the conduction-band bottom by a hydrogen-like model.", "At a charge of +3, it has 4 S at 2.44 Å, where Cu had 4 S at 2.29 Å. At a charge of +2, with one unpaired electron and 86% of the atoms' spin on one Sn and four S, it has 4 S at 2.57 Å, where Cu had 4 S at 2.29 Å. At a charge of +1, it has 4 S at 2.63 to 2.75 Å and 1 Cu at 3.09 Å, where Cu had 4 S at 2.29 Å, and lies 0.6 Å off the site.", "No run was made at a charge of 0, so a deeper state there isn't ruled out. No run was made at a negative charge, since the search stops where PBEsol shows no level of the defect's own for more electrons, so such a state isn't ruled out. That near the valence-band top, and at so high a charge, (+3/+2) and (+2/+1) may not lie in the gap at all, given the error of the correction for the cell's size.", "A shallow level's depth isn't the hybrid's own, since the model takes its mass and permittivity from the study in r²SCAN. The charge +2 is stable by only 0.06 eV, which is within this method's error, so it may not be stable at all."]}, "run_times": {"this_property": ["Our DFT code, HSE06 single point with band energies (8 atoms, 5×5×5 k-mesh, bands at 1 k-point): 39 s on 16 vCPUs (AMD EPYC).", "Our DFT code, r²SCAN single point with band energies (8 atoms, 147 k-points, bands at 4 k-points): 9 s on 4 vCPUs (AMD EPYC).", "Our DFT code, r²SCAN DFPT permittivity and Born charges with their ground state (8 atoms, 75 k-points): 4.8 min on 4 vCPUs (AMD EPYC).", "Our DFT code, r²SCAN DFPT Γ-point phonons with their ground state (8 atoms, 75 k-points): 15 min on 4 vCPUs (AMD EPYC).", "pydefect, finite-size charge corrections, 18 runs: 1 to 3 s each on 4 vCPUs (AMD EPYC), summing to 37 s.", "Our DFT code, HSE06 single point of the perfect supercell for the step to the valence-band top (48 atoms, 1 k-point): 7 s on 16 vCPUs (Intel Xeon).", "Our DFT code, HSE06 single point with band edges for the step to the valence-band top (8 atoms, 180 k-points): 10 s on 16 vCPUs (Intel Xeon).", "Its runs, timed or not, include those on the perfect crystal, and the semilocal search for the defect's structures."]}}